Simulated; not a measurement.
{"material": "amorphous SiO₂/largely crystalline HfO₂ with an oxide layer of 75% Sr and 25% Eu", "family": "dipole layers between amorphous silica and largely crystalline hafnia", "design": {"dopant": "Eu", "codopant": "Sr", "share": 75}, "added_cations_1e14_per_cm2": {"Eu": 1.81, "Sr": 5.44}, "method": "Learned potentials made this structure. NEP89 quenched the two films, and PET-MAD relaxed them, and then, with every mass set to 25 u, melted the middle of the stack at 5000 K, held it at 3200 K for 4.5 ps, cooled it to 1400 K in 9 ps and then to 100 K, and relaxed it. r²SCAN in VASP at 420 eV (PAW, Γ point, dipole correction) then relaxed it for up to 12 steps, towards 0.12 eV/Å. Atoms tagged 0 stayed where the potentials put them, and those tagged 2 moved as one body. A threshold shift is the vacuum step of a blank, which is the same stack with a layer of HfO₂, less this stack's. The learned potential is poor for open 4f shells, so it melted Y in place of Eu, and only the DFT relaxation tells the two apart. There Eu is trivalent, with its 4f electrons held in the core, so their levels are left out of the gap. Our DFT code has no PAW file of Eu, Gd or Yb with 4f in the core, so VASP calculated these cells. The undoped ones are our DFT code's.", "check_against_measurements": "This method missed its check: for six elements, differences between mean shifts were 0.32 V off, where 0.25 was allowed and predicting no change gives 0.44. That supports a large change's direction, and not its size. The other quantities are unchecked. No measured shift was compared for Eu. Measured with Sr alone, in other stacks: the most negative of five caps of unknown dose (Kirsch et al., Applied Physics Letters, 2008), whose shifts were 0.25 to 0.6 V in size (Sivasubramani et al., VLSI Symposium 2007).", "limits": "There is no silicon channel, gate metal or fixed charge, and the layer was put at the interface by hand. The potentials have no explicit long-range electrostatics. PET-MAD's energies favour large dipoles more than r²SCAN's do, so it probably exaggerates differences between layers. The slab's free faces can set its gap. The melt's height is fixed by an assumed volume for each oxide, which the added thickness mostly repeats.", "note": "This is one small glass. Its step scatters from glass to glass by 0.6 to 1.2 V, depending on the layer, so only the mean of many is a prediction. A state's shares are of its weight inside VASP's PAW spheres, and another division would give other shares.", "zero_of_the_shifts": "The blank only adds HfO₂ to HfO₂, which should shift nothing, yet its vacuum step lies 0.26 ± 0.05 V from that of the stack with no layer, for an unknown cause. So the zero of these shifts is unsure by about that much, and those from the blank were mostly more negative than the measured ones.", "threshold_shift_of_all_cells_V": {"mean": -1.008, "standard_error": 0.083, "cells": 128, "mean_from_the_stack_with_no_layer": -0.743}, "r2SCAN": {"vacuum_step_hafnia_less_silica_eV": -1.556, "slab_gap_eV": 3.886, "highest_filled_state_shares": {"O": 0.97, "Si": 0.0, "Hf": 0.0, "Sr": 0.03, "Eu": 0.0}, "lowest_empty_state_shares": {"O": 0.14, "Si": 0.0, "Hf": 0.85, "Sr": 0.0, "Eu": 0.0}, "threshold_shift_V": 0.063, "largest_force_left_eV_per_angstrom": 0.088, "dopants": {"Eu": {"effective_coordination_number": 5.72, "oxygen_bond_angstrom": 2.337, "share_of_its_oxygens_on_Si": 0.54, "share_of_its_oxygens_on_Hf": 0.69}, "Sr": {"effective_coordination_number": 4.57, "oxygen_bond_angstrom": 2.484, "share_of_its_oxygens_on_Si": 0.59, "share_of_its_oxygens_on_Hf": 0.55}}, "Si_O_Si_bridges": 41, "oxygens_on_one_Si": 14, "O_O_bonds": 0}, "HSE06_on_that_structure": {"slab_gap_eV": 5.078}, "structure_from_the_learned_potentials": {"cell_angstrom": [10.5, 10.5, 29.0], "elements": "O Si Si O O Si Si O O Si O O Si O O O O O Si O O O O O O O O O Si O O Si O O O Si Si O O O Si O O O Si O O Si O O Si Si Si O Si O O O O Si O O Si Si Si O Si Si O O O O Hf Hf O Hf Hf O O O Hf Hf O O O O O O O O O O Hf O O O Hf Hf Hf O O O O O O Hf O Hf O O O O O O O O O Hf Hf Hf O O O Hf O O O Hf O O Hf Hf Hf O O Hf O O Hf O O Hf O Hf Sr Sr O Sr Sr Eu Sr O O Eu Sr O O O O O O", "tags": "10001011111010010011000010101010111011110000100001011100011010100010011012111211221212221212222112122111222112121122222121111112121121222211112211111111111111111", "positions_angstrom": [[0.429, 2.053, 11.458], [2.773, 7.508, 5.964], [5.548, 6.995, 6.768], [3.584, 1.217, 7.709], [2.386, 1.009, 10.056], [3.217, 6.475, 8.474], [0.658, 6.407, 9.82], [4.272, 6.966, 12.065], [4.818, 0.112, 9.932], [6.291, 0.048, 10.664], [8.332, 2.36, 9.283], [2.497, 7.604, 7.564], [4.121, 5.384, 11.857], [8.548, 8.969, 5.806], [0.393, 4.509, 6.543], [2.592, 4.88, 12.235], [6.854, 7.806, 7.28], [10.115, 5.268, 8.906], [3.798, 1.216, 9.32], [6.392, 9.414, 11.736], [9.142, 8.653, 8.377], [6.147, 5.694, 6.007], [2.276, 0.732, 5.577], [8.913, 0.657, 7.343], [0.282, 5.963, 11.334], [10.33, 0.14, 5.199], [1.356, 10.147, 12.164], [8.212, 4.478, 7.25], [1.084, 0.633, 10.944], [4.796, 1.503, 5.427], [6.686, 4.034, 10.261], [2.027, 4.667, 6.496], [2.319, 6.475, 9.847], [9.463, 5.792, 16.399], [4.443, 2.624, 9.753], [0.05, 9.358, 8.797], [5.259, 3.968, 9.464], [5.357, 8.543, 14.366], [9.737, 1.926, 13.875], [5.255, 4.626, 12.715], [6.69, 4.342, 6.707], [7.545, 0.778, 5.083], [4.416, 7.71, 5.812], [2.776, 3.269, 6.087], [10.04, 2.802, 12.556], [5.593, 3.934, 7.85], [2.401, 5.958, 5.529], [9.656, 5.201, 7.358], [9.346, 6.672, 6.747], [8.592, 3.245, 11.875], [8.824, 0.057, 5.811], [1.126, 5.432, 12.639], [7.911, 5.138, 16.464], [10.484, 0.042, 9.877], [1.202, 10.078, 5.904], [2.55, 5.073, 7.985], [4.798, 6.534, 8.129], [0.515, 8.009, 9.603], [4.407, 5.114, 10.207], [6.364, 1.635, 5.84], [6.687, 1.587, 11.304], [6.475, 1.238, 7.422], [7.615, 2.789, 10.664], [3.366, 1.736, 6.194], [7.773, 1.135, 8.406], [0.888, 9.844, 7.495], [6.588, 9.535, 14.756], [8.456, 7.984, 7.072], [6.737, 3.186, 5.595], [0.218, 4.152, 13.173], [7.378, 10.473, 9.453], [1.851, 8.677, 5.311], [4.322, 5.573, 19.561], [4.54, 2.146, 23.491], [2.298, 10.014, 15.137], [0.885, 3.343, 19.874], [1.203, 6.582, 15.866], [2.789, 0.998, 23.915], [8.755, 9.667, 17.887], [6.664, 9.18, 16.414], [2.787, 10.063, 22.388], [6.293, 10.062, 22.386], [6.375, 9.54, 20.132], [4.54, 3.399, 21.909], [4.15, 9.539, 17.784], [6.292, 8.689, 23.856], [9.79, 8.688, 23.867], [8.051, 8.651, 21.905], [1.035, 1.665, 16.702], [2.788, 6.25, 23.916], [6.645, 2.039, 19.248], [4.54, 0.674, 22.1], [9.788, 4.808, 22.392], [8.04, 5.927, 22.096], [6.291, 0.997, 23.914], [3.017, 7.185, 15.844], [8.342, 8.728, 19.72], [4.54, 7.396, 23.488], [8.503, 8.084, 16.423], [1.032, 8.65, 21.905], [8.042, 3.401, 21.908], [2.857, 9.894, 20.285], [6.14, 4.686, 20.242], [7.83, 3.902, 15.447], [1.039, 0.678, 22.099], [2.787, 4.81, 22.395], [4.539, 5.924, 22.102], [2.48, 3.35, 17.187], [3.796, 1.851, 16.78], [6.292, 3.438, 23.862], [9.686, 2.202, 19.555], [8.042, 0.677, 22.096], [2.142, 2.158, 18.964], [0.951, 7.014, 18.012], [1.039, 3.399, 21.912], [2.786, 8.69, 23.856], [6.29, 6.249, 23.915], [8.042, 2.144, 23.49], [6.29, 4.811, 22.391], [4.491, 8.796, 19.661], [4.541, 8.649, 21.905], [1.554, 4.466, 15.781], [1.176, 9.839, 18.142], [10.092, 0.713, 18.21], [9.997, 7.427, 20.069], [9.855, 9.997, 20.189], [9.701, 4.693, 20.275], [8.041, 7.396, 23.487], [5.273, 7.15, 18.7], [9.786, 3.436, 23.866], [1.27, 8.42, 19.65], [2.613, 0.177, 16.864], [1.036, 7.398, 23.489], [2.706, 4.546, 20.336], [9.787, 6.245, 23.917], [9.79, 10.058, 22.39], [9.79, 0.993, 23.917], [1.038, 5.925, 22.101], [9.861, 5.947, 18.634], [10.355, 8.2, 15.761], [8.252, 7.243, 18.315], [7.828, 3.432, 19.737], [2.79, 3.439, 23.867], [1.039, 2.144, 23.494], [6.558, 7.253, 12.582], [6.474, 2.825, 13.641], [3.018, 7.305, 19.855], [6.584, 1.039, 17.077], [3.112, 8.655, 13.237], [4.976, 7.643, 16.515], [4.348, 2.048, 19.897], [8.033, 4.564, 18.025], [3.945, 4.51, 17.967], [10.048, 3.118, 15.721], [10.474, 10.052, 14.163], [6.43, 0.613, 14.626], [6.986, 6.424, 16.092], [1.156, 6.58, 13.774], [8.95, 1.646, 16.895], [0.676, 4.288, 18.149], [8.047, 8.836, 14.4]]}, "structure_after_r2SCAN": {"cell_angstrom": [10.5, 10.5, 29.0], "elements": "O Si Si O O Si Si O O Si O O Si O O O O O Si O O O O O O O O O Si O O Si O O O Si Si O O O Si O O O Si O O Si O O Si Si Si O Si O O O O Si O O Si Si Si O Si Si O O O O Hf Hf O Hf Hf O O O Hf Hf O O O O O O O O O O Hf O O O Hf Hf Hf O O O O O O Hf O Hf O O O O O O O O O Hf Hf Hf O O O Hf O O O Hf O O Hf Hf Hf O O Hf O O Hf O O Hf O Hf Sr Sr O Sr Sr Eu Sr O O Eu Sr O O O O O O", "tags": "10001011111010010011000010101010111011110000100001011100011010100010011012111211221212221212222112122111222112121122222121111112121121222211112211111111111111111", "positions_angstrom": [[0.409, 2.117, 11.407], [2.773, 7.508, 5.964], [5.548, 6.995, 6.768], [3.584, 1.217, 7.709], [2.378, 1.038, 10.046], [3.217, 6.475, 8.474], [0.642, 6.408, 9.805], [4.18, 7.122, 11.972], [4.837, 0.183, 9.95], [6.304, 0.121, 10.686], [8.318, 2.404, 9.23], [2.497, 7.604, 7.564], [4.066, 5.534, 11.818], [8.548, 8.969, 5.806], [0.393, 4.509, 6.543], [2.566, 4.998, 12.258], [6.854, 7.806, 7.28], [10.115, 5.268, 8.906], [3.792, 1.252, 9.32], [6.421, 9.53, 11.795], [9.142, 8.653, 8.377], [6.147, 5.694, 6.007], [2.276, 0.732, 5.577], [8.913, 0.657, 7.343], [0.241, 5.974, 11.31], [10.33, 0.14, 5.199], [1.292, 10.209, 12.138], [8.212, 4.478, 7.25], [1.057, 0.685, 10.908], [4.796, 1.503, 5.427], [6.65, 4.096, 10.239], [2.027, 4.667, 6.496], [2.295, 6.48, 9.833], [9.382, 5.933, 16.322], [4.392, 2.683, 9.752], [0.05, 9.358, 8.797], [5.218, 4.017, 9.453], [5.239, 8.7, 14.299], [9.615, 2.024, 13.784], [5.232, 4.844, 12.696], [6.69, 4.342, 6.707], [7.545, 0.778, 5.083], [4.416, 7.71, 5.812], [2.776, 3.269, 6.087], [10.012, 2.884, 12.485], [5.593, 3.934, 7.85], [2.401, 5.958, 5.529], [9.656, 5.201, 7.358], [9.346, 6.672, 6.747], [8.611, 3.383, 11.77], [8.824, 0.057, 5.811], [1.08, 5.513, 12.634], [7.819, 5.322, 16.38], [10.469, 0.075, 9.841], [1.202, 10.078, 5.904], [2.55, 5.073, 7.985], [4.798, 6.534, 8.129], [0.498, 8.017, 9.616], [4.367, 5.175, 10.188], [6.364, 1.635, 5.84], [6.711, 1.674, 11.272], [6.475, 1.238, 7.422], [7.617, 2.874, 10.601], [3.366, 1.736, 6.194], [7.773, 1.135, 8.406], [0.888, 9.844, 7.495], [6.464, 9.711, 14.654], [8.456, 7.984, 7.072], [6.737, 3.186, 5.595], [0.21, 4.2, 13.163], [7.393, 10.498, 9.476], [1.851, 8.677, 5.311], [4.199, 5.784, 19.504], [4.407, 2.322, 23.39], [2.158, 10.25, 15.101], [0.773, 3.55, 19.781], [1.064, 6.765, 15.807], [2.656, 1.173, 23.815], [8.63, 9.83, 17.819], [6.539, 9.396, 16.329], [2.654, 10.239, 22.287], [6.159, 10.238, 22.286], [6.236, 9.756, 20.068], [4.407, 3.574, 21.809], [4.013, 9.737, 17.724], [6.159, 8.865, 23.756], [9.657, 8.864, 23.767], [7.918, 8.826, 21.804], [0.945, 1.9, 16.695], [2.654, 6.426, 23.816], [6.582, 2.238, 19.138], [4.407, 0.85, 22.0], [9.654, 4.984, 22.292], [7.906, 6.102, 21.996], [6.158, 1.173, 23.814], [2.846, 7.442, 15.706], [8.209, 8.907, 19.631], [4.406, 7.572, 23.387], [8.36, 8.299, 16.356], [0.898, 8.826, 21.804], [7.909, 3.576, 21.807], [2.711, 10.077, 20.203], [6.021, 4.86, 20.156], [7.702, 4.084, 15.367], [0.906, 0.853, 21.998], [2.653, 4.985, 22.294], [4.405, 6.1, 22.001], [2.396, 3.585, 17.14], [3.704, 2.074, 16.762], [6.158, 3.614, 23.762], [9.58, 2.42, 19.431], [7.909, 0.853, 21.995], [2.073, 2.403, 18.919], [0.827, 7.224, 17.929], [0.905, 3.575, 21.811], [2.652, 8.865, 23.755], [6.156, 6.424, 23.814], [7.909, 2.32, 23.389], [6.156, 4.986, 22.291], [4.36, 9.001, 19.592], [4.408, 8.825, 21.804], [1.493, 4.679, 15.723], [1.04, 10.054, 18.068], [9.946, 0.893, 18.131], [9.868, 7.631, 19.971], [9.698, 10.193, 20.106], [9.576, 4.894, 20.186], [7.908, 7.572, 23.387], [5.177, 7.365, 18.704], [9.652, 3.612, 23.765], [1.142, 8.62, 19.558], [2.483, 0.408, 16.815], [0.903, 7.573, 23.388], [2.583, 4.765, 20.249], [9.653, 6.42, 23.816], [9.657, 10.234, 22.289], [9.656, 1.169, 23.816], [0.904, 6.101, 22.0], [9.748, 6.146, 18.553], [10.208, 8.356, 15.684], [8.127, 7.422, 18.231], [7.726, 3.642, 19.65], [2.656, 3.615, 23.766], [0.906, 2.319, 23.393], [6.464, 7.328, 12.606], [6.424, 2.981, 13.541], [2.882, 7.509, 19.753], [6.43, 1.272, 16.949], [2.975, 8.735, 13.261], [4.84, 7.801, 16.465], [4.283, 2.212, 19.792], [7.937, 4.754, 17.943], [3.839, 4.816, 17.855], [9.971, 3.31, 15.623], [10.338, 10.17, 14.068], [6.286, 0.787, 14.51], [6.905, 6.616, 16.001], [1.021, 6.695, 13.726], [8.842, 1.76, 16.763], [0.6, 4.526, 18.083], [7.928, 9.005, 14.344]]}, "run_times": ["melt and quench of 2 cells with the learned potential PET-MAD, 64 runs (161 atoms): 1,931 to 5,747 s each on 4 vCPUs (AMD EPYC, Intel Xeon).", "r²SCAN relaxation in VASP, 128 runs (161 atoms): 1,063 to 5,224 s each on 16 vCPUs (AMD EPYC, Intel Xeon).", "HSE06 single point in VASP, 4 runs (161 atoms): 1,303 to 2,457 s each on 16 vCPUs (AMD EPYC, Intel Xeon)."]}